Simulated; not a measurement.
{"formula": "MgIn3Bi2", "space_group": "I4_1/amd", "property": "optical response and colour of a metal", "method": {"name": "r²SCAN+rVV10", "program": "dft", "known_error": "In our tests on 21 metals, its reflectance near 633 nm missed the measured one by 4 percentage points in the median, but by 19 to 28 in copper, TiN and AuAl₂, and in an earlier test by 38 in VN."}, "notes": ["The spectrum is that of independent particles, without local fields or spin–orbit coupling. The free electrons' damping isn't calculated, but taken as 0.1 eV. The transitions between bands are smeared by 0.1 eV, and their lifetimes, which would smooth peaks and dips, are left out.", "A reflectance is a flat surface's at normal incidence, and the colour is that of its mirror reflection in daylight. They and ε are means over polarisations. The film is free-standing and has that mean ε, and the sunlight is AM1.5G. The sphere is far smaller than the wavelength, and a value for a range is a mean over photon energy. The dip is the lowest clear local minimum from 390 to 750 nm, and its place is only rough.", "The lowest plasmon is taken as the first energy at which ε₁ rises through zero with an ε₂ under 2, or under 5 if that zero is sharp. The strongest peak of energy loss can lie far higher. Over 8 eV ε₁ often grazes zero, so the plasmon can be many eV wide, and another zero could have counted. Its energy hasn't been tested against measurement."], "values": {"unscreened_plasma_energy_of_free_electrons_eV": 4.4, "least_unscreened_plasma_energy_over_polarisations_eV": 3.69, "polarisation_of_plasmon_and_onset": "across c", "lowest_plasmon_eV": 11.58, "interband_onset_eV": null, "reflectance_percent": {"450 nm": 71, "550 nm": 69, "633 nm": 70, "650 nm": 71}, "permittivity_at_633_nm": {"ε1": -15, "ε2": 30}, "dip_in_reflectance": {"wavelength_nm": 400, "reflectance_percent": 68}, "interband_ε2": {"0.5 eV": 108, "0.75 eV": 76, "1 eV": 64, "1.25 eV": 59, "1.5 eV": 44, "2 eV": 29, "3 eV": 14, "5 eV": 3.5}, "plasmonic_quality_−ε1/ε2_at_633_nm": 0.51, "colour_CIELAB": {"L*": 87, "a*": 0, "b*": -1, "C*": 1}, "sunlight_absorbed_by_an_opaque_piece_percent": 28, "daylight_through_a_10_nm_film_percent": 14, "width_of_hyperbolic_range_eV": 0.0, "absorption_of_a_small_sphere_in_water_um2_per_um3": {"400 to 700 nm": 9.9, "700 to 1350 nm": 2.8}, "mean_interband_ε2_from_800_to_2500_nm": 67}, "structure": {"origin_choice": 2, "cell": {"a": 4.728, "c": 30.164}, "sites": [["Mg", "4a", 0, 0.75, 0.125], ["In", "4b", 0, 0.25, 0.375], ["In", "8e", 0, 0.25, 0.2152], ["Bi", "8e", 0, 0.25, 0.059]], "relaxed_in": "r²SCAN+rVV10", "starting_structure": "a calculated one from the Alexandria database"}, "ground_state": {"method": "r²SCAN+rVV10", "program": "dft", "energy_above_hull_meV_per_atom": 69, "magnetic_order": "none"}, "notes_on_the_results": {"notes": ["The free electrons' plasma energy is 4.40 eV (4.7 across c and 3.7 along c). The plasmon is given for light polarised across c, where the crystal conducts best. With the transitions between bands, the lowest plasmon lies at 11.58 eV, where that polarisation's ε₁ rises through zero and ε₂, with the free electrons' part, is 0.31.", "For light polarised across c, the ε₂ of the transitions between bands is already over 1 at 0.3 eV, the lowest energy that is looked at, so no onset is given. A clear window, in which it stays under 1 just above the plasmon, is looked for only where the plasmon lies under 5 eV.", "At 633 nm, depending on the polarisation, it reflects 73% across c and 65% along c, a contrast of 8 points.", "The absorption of a small sphere of it in water has no strong, clear peak between 0.5 and 5 eV, but rises to 77 μm² per μm³ by 5 eV. The sphere's plasmon needs ε₁ near −3.5 and a small ε₂.", "From 0.42 eV to 0.62 eV, ε₁ is negative for one polarisation and positive for another. But to count as hyperbolic it has to be larger in size than ε₂ in both, and no such range is 0.05 eV wide. Within that stretch it comes nearest at 0.50 eV, where ε is −47 + 129i across c and 11 + 110i along c."]}, "run_times": {"this_property": ["r²SCAN+rVV10 single point with independent-particle optics (12 atoms, 243 k-points, 173 bands, k·p interpolation between the k-points): 2.4 min on 4 vCPUs (AMD EPYC)."]}}